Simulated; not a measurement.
{"formula": "CsKCoBr4", "space_group": "P2_1/m", "property": "magnetic ground state among collinear orders", "method": {"name": "r²SCAN+U+rVV10 (U = 2.3 eV on Co)", "program": "dft", "known_error": "On oxides and halides with a U in our tests, it told rightly whether a magnet has a net moment or is an antiferromagnet in 158 of 184, missed measured ordered moments by 0.3 μB on average, and gave an order to 10 of 11 that really have none. Its competing phases and elements may have used any of our builds. Put on one zero, their energies agreed within 0.13 meV per atom in nine of ten, but about one magnetic run in fifty ended in another state."}, "notes": ["The moments are spins alone, and a site's is that within a sphere whose radius is about 0.4 of its atom's shortest bond.", "A label such as Br1 counts that element's sites, in the structure's order.", "In our tests on five chlorides and bromides, the gap in r²SCAN with a U was up to 1.5 eV too narrow."], "caution": "Some of these results are doubtful; see the notes after them.", "structure": {"cell": {"a": 6.683, "b": 7.49, "c": 10.308, "beta": 112.81}, "sites": [["Cs", "2e", 0.1805, 0.25, 0.4088], ["K", "2e", 0.3037, 0.25, 0.9668], ["Co", "2e", 0.6746, 0.25, 0.7904], ["Br", "2e", 0.8719, 0.25, 0.0427], ["Br", "2e", 0.8909, 0.25, 0.6518], ["Br", "4f", 0.4463, -0.01, 0.7376]], "relaxed_in": "r²SCAN+U+rVV10 (U = 2.3 eV on Co)", "starting_structure": "a calculated one from the Alexandria database"}, "values": {"magnetic_order": "antiferromagnetic", "kind_of_order_is_decided_in_this_method": true, "net_moment_μB_per_formula_unit": 0.0, "site_moments_μB": {"Co": [2.58, -2.58], "Br1": [0.04, -0.04], "Br2": [0.04, -0.04], "Br3": [0.04, -0.04]}, "list_of_orders": [{"order": "the ground state's order (spins opposed in half of the Co–Co pairs at 6.09 Å and 3/4 at 6.68 Å)", "energy_meV_per_magnetic_atom": -1.9}, {"order": "spins opposed in half of the Co–Co pairs at 6.09 Å and 1/4 at 6.68 Å", "energy_meV_per_magnetic_atom": -1.8}, {"order": "spins opposed in none of the Co–Co pairs at 6.09 Å and all at 6.68 Å", "energy_meV_per_magnetic_atom": -0.9}, {"order": "spins opposed in all of the Co–Co pairs at 6.09 Å and half at 6.68 Å", "energy_meV_per_magnetic_atom": -0.9}, {"order": "parallel spins", "energy_meV_per_magnetic_atom": 0}]}, "ground_state": {"method": "r²SCAN+U+rVV10", "program": "dft", "energy_above_hull_meV_per_atom": 1}, "notes_on_the_results": {"notes": ["By their coarse meshes of k-points, the list's energies can be several meV off.", "Spins are opposed in half of the Co–Co pairs at 6.09 Å and in 3/4 at 6.68 Å. The spins form (111) layers 1.6 to 2.2 Å apart, two up and two down. With its spins parallel, the net moment is 3.00 μB per formula unit, which counts the spin outside the spheres too.", "This is the lowest state found from 16 collinear starts. The list's distances and energies, per Co, are from rougher runs with fewer k-points, on the structure relaxed from parallel spins. With the full k-points, and relaxed only where that promised a gain, this state lies 1.9 meV per Co below parallel spins. Relaxing this order promised next to no gain, so its structure is the one to which the parallel start relaxed. The list leaves out further states, from −0.6 up.", "The electrons with a U may settle in several states, and this is the lowest that a search found in this cell."]}}